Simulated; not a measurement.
{"formula": "Ru2GaAs", "space_group": "P4/mmm", "property": "orbital make-up of the electronic states", "method": {"name": "r²SCAN, with Löwdin's projections of the states", "program": "our DFT code", "known_error": "In our tests on 61 crystals, our DFT code and VASP agreed within 0.05 eV on a centre and 1 point on a share nine times in ten, but another choice of orbitals often changes a share by 10 to 60% of itself, and typically moves a centre by 0.1 eV, or by 0.3 for an early metal's d and 0.7 for a metal's p."}, "notes": ["Our DFT code projects the states on free atoms' orbitals, made orthogonal by Löwdin's method, and our own script averages over energy, so counts and shares are approximate.", "A shell's centre is the mean energy of the middle 80% of its filled states, over all its element's atoms, and its marks are the means around their 10% and 90% points. Its count includes its share of the bonds, so a formally empty shell has one too.", "Energies are from the Fermi level, and states are counted down to −12 eV, or −17 for Ga 4s, Ga 4p, As 4s and As 4p. A shell may have gaps between its marks, so its centre is a mean and needn't be a level. Weight in a distant band can pull a mark far out, and the centre too.", "Densities of states are of both spins, and are converged to about 5%, except beside narrow peaks and in dips. Those at the Fermi level are averaged over about 0.1 eV, so beside a steep edge they take in its tail.", "The rest of the states lies in shells that aren't named, such as most elements' outer s, or in no orbital, as between the atoms. Most metals' empty p shells aren't projected on, so their neighbours' counts and shares take in part of that weight."], "structure": {"cell": {"a": 3.01, "c": 6.052}, "sites": [["Ru", "2g", 0, 0, 0.2558], ["Ga", "1c", 0.5, 0.5, 0], ["As", "1d", 0.5, 0.5, 0.5]], "relaxed_in": "r²SCAN", "starting_structure": "a calculated one from the Alexandria database"}, "values": {"filled_shells": {"Ru 4d": {"electrons_per_atom": 7.4, "centre_eV": -2.76, "lower_mark_eV": -5.9, "upper_mark_eV": -1.0}, "Ga 4s": {"electrons_per_atom": 1.0, "centre_eV": -7.88, "lower_mark_eV": -9.8, "upper_mark_eV": -3.9}, "Ga 4p": {"electrons_per_atom": 2.0, "centre_eV": -4.53, "lower_mark_eV": -9.2, "upper_mark_eV": -1.5}, "As 4s": {"electrons_per_atom": 1.5, "centre_eV": -12.37, "lower_mark_eV": -14.4, "upper_mark_eV": -4.4}, "As 4p": {"electrons_per_atom": 3.1, "centre_eV": -5.61, "lower_mark_eV": -8.4, "upper_mark_eV": -2.3}}, "states_at_the_fermi_level_per_eV_per_atom": 0.23, "mean_states_per_eV_per_atom_in_ranges_from_the_fermi_level": {"−1.5 to 0 eV": 0.66, "−0.3 to 0 eV": 0.21, "0 to 0.3 eV": 0.24, "0 to 1.5 eV": 0.59}, "shares_at_the_fermi_level_percent": {"Ru 4d": 63, "As 4p": 11, "Ga 4p": 8, "As 4s": 8, "Ga 4s": 2, "the rest": 7}, "states_at_the_fermi_level_per_eV_per_atom_of_its_element": {"Ru 4d": 0.29, "Ga 4s": 0.022, "Ga 4p": 0.079, "As 4s": 0.075, "As 4p": 0.1}}, "ground_state": {"method": "r²SCAN", "program": "our DFT code", "energy_above_hull_meV_per_atom": 98, "magnetic_order": "none"}, "notes_on_the_results": {"notes": ["Within 1.5 eV of the Fermi level the density of states, per eV and atom and averaged over about 0.1 eV, is highest (1.38) at the lower end of that range. Within 1.5 eV of the Fermi level it is lowest (0.20) at −0.20 eV."]}, "run_times": {"this_property": ["Our DFT code, r²SCAN single point with density of states (4 atoms, 864 k-points, 5,324-point k-mesh for the density of states): 24 s on 4 vCPUs (AMD EPYC)."]}}